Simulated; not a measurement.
{"material": "amorphous AlN on Ge₇Sn", "family": "amorphous insulators on silicon, germanium and other cubic channels", "design": {"channel": "Ge7Sn", "host": "Al", "guest": null, "share": 0.2, "nitrogen": 1}, "what": "one periodic stack of amorphous AlN and Ge₇Sn(001), with two interfaces", "formula": "Al95Sn12Ge76N105O", "method": "A stack is periodic, with two abrupt interfaces on Ge₇Sn(001), and has no native oxide, interlayer, hydrogen or fixed charge. The insulator has just enough extra anions to take the electrons of the faces' cut bonds. The channel is an unstrained, ordered cell of eight atoms, and not a random alloy. The insulator was melted and quenched between the faces by the learned potential PET-MAD, with every mass set to 25 u, under restraints that keep the channel whole, its back bonds free of anions, the anions apart and the film unpolarised. Then r²SCAN relaxed it for up to about eight steps at one k-point, with the channel's inner planes held, and lined up the two sides by the potentials at their atoms. The insulator's edges are medians over 6 cells of the glass alone, which PET-MAD quenched and r²SCAN relaxed. They are from PBE0 with 1/ε∞ of exact exchange, in one snapshot of PET-MAD's zero-point and 300 K vibrations. The channel's edges are HSE06's at r²SCAN's lattice, with the valence edge raised as spin–orbit coupling raises r²SCAN's. The code is our DFT code, but for the channel's lattice and spin–orbit shift and the glass's ε∞, which are VASP's.", "check_against_measurements": {"summary": "This method failed its check, against internal photoemission from one group on 12 channels and photoemission from seven groups on silicon. Between channels, a change in the insulator's conduction edge over the channel's valence edge was 0.68 eV off (root mean square), where 0.5 was allowed and predicting no change gives 0.70. A change of insulator was 0.69 eV off for electrons, against 0.64, and 0.87 for holes, against 0.92. Without silica, both were about twice as far off as predicting no change. Against internal photoemission, the conduction edges of insulators other than silica lay 0.5 eV too low on silicon, on average, and 0.5 eV too high on germanium. Barriers for holes were 0.7 eV too high on average, and Al₂O₃'s and HfO₂'s on silicon 0.9 to 2.3 eV too high. Nine of the alloy channels weren't compared, SiGe among them. The channel's gap, which the barrier for electrons subtracts, is unchecked, as are the density, the permittivity and the bonds.", "properties": {}}, "caveats": ["The potential feels no long-range field, and it sets where the ions near the interface end up, and so the interface's dipole. Melting eight pairs again in r²SCAN moved their mean barriers by up to 0.7 eV, and the standard errors leave that out.", "A stack has a gap if r²SCAN gives it over 0.3 eV at its one k-point. The others are averaged in, and the mean is unsound if they are the majority.", "By our own rule, a cell is partly crystallised if its cations' strongest Bragg peak is over half a perfect crystal's. Glassy ones have 0.15 to 0.4 of it, and some lie between.", "The hybrid's gaps of these glasses can miss those of real films by about 2 eV either way. Silica's is 9.9 eV against a measured 8.9 (Afanas'ev and Stesmans, 2000)."], "caution": "Some of these results are doubtful; see the notes after them.", "this_stack": {"electron_barrier_ev": null, "hole_barrier_ev": null, "r2scan_gap_at_one_k_point_ev": 0.098}, "mean_of_all_stacks": {"electron_barrier_ev": null, "hole_barrier_ev": null, "percent_with_a_gap": 0.0}, "partly_crystallised": false, "strongest_bragg_peak_of_the_cations": 0.143, "mean_atom_of_the_channel_faces": {"bonds_to_insulator_anions": 1.562, "bonds_to_insulator_cations": 0.188, "bonds_along_the_face": 0.25, "share_with_under_four_bonds": 0.188}, "largest_force_left_ev_angstrom": 0.142, "quench_ps": 13.8, "structure_from_learned_potential": {"lattice_angstrom": [[11.592, 0.0, 0.0], [0.0, 11.592, 0.0], [0.0, 0.0, 34.495]], "sites_fractional": [["Ge", 0.0553, 0.0628, 0.4098], ["Ge", 0.2077, 0.2151, 0.4138], ["Ge", 0.9511, 0.4019, 0.4204], ["Ge", 0.285, 0.8137, 0.4293], ["Ge", 0.5106, 0.9955, 0.4234], ["Ge", 0.6699, 0.2459, 0.4311], ["Ge", 0.4757, 0.4906, 0.4267], ["Ge", 0.768, 0.7859, 0.4297], ["Ge", 0.1229, 0.3753, 0.3762], ["Sn", 0.3811, 0.1228, 0.3788], ["Ge", 0.1348, 0.8867, 0.3794], ["Sn", 0.3623, 0.6397, 0.383], ["Ge", 0.6067, 0.3833, 0.3782], ["Sn", 0.8611, 0.1678, 0.3864], ["Ge", 0.639, 0.8845, 0.3794], ["Sn", 0.8715, 0.6089, 0.3909], ["Ge", 0.0035, 0.2565, 0.3336], ["Ge", 0.2507, 0.9988, 0.334], ["Ge", 0.002, 0.7472, 0.3417], ["Ge", 0.2475, 0.5014, 0.3365], ["Ge", 0.503, 0.2555, 0.3348], ["Ge", 0.757, 0.0107, 0.3378], ["Ge", 0.5093, 0.7548, 0.3384], ["Ge", 0.7472, 0.4984, 0.3382], ["Ge", 0.125, 0.125, 0.2954], ["Ge", 0.375, 0.375, 0.2954], ["Ge", 0.125, 0.625, 0.2954], ["Ge", 0.375, 0.875, 0.2954], ["Ge", 0.625, 0.125, 0.2954], ["Ge", 0.875, 0.375, 0.2954], ["Ge", 0.625, 0.625, 0.2954], ["Ge", 0.875, 0.875, 0.2954], ["Ge", 0.0041, 0.9959, 0.2548], ["Ge", 0.2459, 0.2541, 0.2548], ["Ge", 0.0041, 0.4959, 0.2548], ["Ge", 0.2459, 0.7541, 0.2548], ["Ge", 0.5041, 0.9959, 0.2548], ["Ge", 0.7459, 0.2541, 0.2548], ["Ge", 0.5041, 0.4959, 0.2548], ["Ge", 0.7459, 0.7541, 0.2548], ["Ge", 0.125, 0.375, 0.2114], ["Sn", 0.375, 0.125, 0.2114], ["Ge", 0.125, 0.875, 0.2114], ["Sn", 0.375, 0.625, 0.2114], ["Ge", 0.625, 0.375, 0.2114], ["Sn", 0.875, 0.125, 0.2114], ["Ge", 0.625, 0.875, 0.2114], ["Sn", 0.875, 0.625, 0.2114], ["Ge", 0.0041, 0.2541, 0.168], ["Ge", 0.2459, 0.9959, 0.168], ["Ge", 0.0041, 0.7541, 0.168], ["Ge", 0.2459, 0.4959, 0.168], ["Ge", 0.5041, 0.2541, 0.168], ["Ge", 0.7459, 0.9959, 0.168], ["Ge", 0.5041, 0.7541, 0.168], ["Ge", 0.7459, 0.4959, 0.168], ["Ge", 0.125, 0.125, 0.1274], ["Ge", 0.375, 0.375, 0.1274], ["Ge", 0.125, 0.625, 0.1274], ["Ge", 0.375, 0.875, 0.1274], ["Ge", 0.625, 0.125, 0.1274], ["Ge", 0.875, 0.375, 0.1274], ["Ge", 0.625, 0.625, 0.1274], ["Ge", 0.875, 0.875, 0.1274], ["Ge", 0.0106, 0.9932, 0.086], ["Ge", 0.2453, 0.2616, 0.0836], ["Ge", 0.9962, 0.5032, 0.0868], ["Ge", 0.2595, 0.7446, 0.0884], ["Ge", 0.4899, 0.0102, 0.0875], ["Ge", 0.7641, 0.2426, 0.0872], ["Ge", 0.5096, 0.4926, 0.0837], ["Ge", 0.7382, 0.7611, 0.0848], ["Ge", 0.1301, 0.4015, 0.0423], ["Sn", 0.3756, 0.1373, 0.0359], ["Ge", 0.1547, 0.8821, 0.0481], ["Sn", 0.3684, 0.6147, 0.038], ["Ge", 0.6535, 0.3718, 0.0458], ["Sn", 0.8968, 0.1226, 0.037], ["Ge", 0.6108, 0.8946, 0.0453], ["Sn", 0.8675, 0.6286, 0.0404], ["Ge", 0.0236, 0.2825, 0.9949], ["Ge", 0.2708, 0.9797, 0.99], ["Ge", 0.0342, 0.753, 0.0112], ["Ge", 0.178, 0.5692, 0.993], ["Ge", 0.5644, 0.2284, 0.0033], ["Ge", 0.6991, 0.0539, 0.0042], ["Ge", 0.4692, 0.7882, 0.0016], ["Ge", 0.792, 0.4591, 0.9941], ["N", 0.2016, 0.7605, 0.4685], ["N", 0.9776, 0.6853, 0.5853], ["N", 0.1982, 0.0817, 0.7916], ["N", 0.4649, 0.2704, 0.8145], ["Al", 0.5421, 0.4622, 0.7134], ["Al", 0.5563, 0.9552, 0.7685], ["Al", 0.8581, 0.7942, 0.8895], ["Al", 0.1121, 0.6307, 0.7621], ["Al", 0.4871, 0.9946, 0.8777], ["Al", 0.4, 0.904, 0.5083], ["Al", 0.4098, 0.8896, 0.8184], ["N", 0.209, 0.3419, 0.8196], ["N", 0.199, 0.298, 0.6691], ["N", 0.5519, 0.9919, 0.8254], ["Al", 0.8713, 0.1371, 0.5428], ["Al", 0.2723, 0.9661, 0.5906], ["N", 0.0988, 0.1349, 0.8719], ["N", 0.8569, 0.8819, 0.7078], ["Al", 0.8278, 0.7037, 0.4998], ["N", 0.8557, 0.4475, 0.7381], ["Al", 0.0221, 0.0954, 0.6135], ["N", 0.7216, 0.6002, 0.8018], ["Al", 0.6865, 0.6403, 0.9379], ["N", 0.9255, 0.4269, 0.6519], ["N", 0.8379, 0.2976, 0.5457], ["N", 0.3287, 0.2245, 0.7434], ["N", 0.5442, 0.8673, 0.9006], ["N", 0.1987, 0.2565, 0.4648], ["N", 0.4191, 0.885, 0.4521], ["Al", 0.643, 0.9151, 0.647], ["N", 0.5523, 0.9548, 0.5177], ["Al", 0.9705, 0.0228, 0.8678], ["N", 0.3848, 0.5, 0.8442], ["Al", 0.9578, 0.1677, 0.7636], ["N", 0.7994, 0.2732, 0.9013], ["N", 0.7875, 0.0249, 0.5124], ["N", 0.0043, 0.5305, 0.7949], ["Al", 0.0786, 0.4978, 0.4976], ["Al", 0.7281, 0.9707, 0.8305], ["Al", 0.1295, 0.0226, 0.536], ["Al", 0.5726, 0.6629, 0.7845], ["N", 0.1797, 0.628, 0.8506], ["Al", 0.6933, 0.8826, 0.5142], ["Al", 0.1755, 0.3848, 0.9194], ["Al", 0.3384, 0.3044, 0.6965], ["Al", 0.0738, 0.903, 0.9375], ["Al", 0.8285, 0.3879, 0.5], ["Al", 0.1817, 0.1579, 0.9182], ["N", 0.3079, 0.7277, 0.6941], ["N", 0.9435, 0.6874, 0.8601], ["N", 0.5571, 0.1306, 0.8906], ["N", 0.5522, 0.5623, 0.4659], ["Al", 0.1185, 0.5911, 0.5865], ["Al", 0.2514, 0.2463, 0.6191], ["N", 0.868, 0.079, 0.5939], ["Al", 0.148, 0.6865, 0.6746], ["N", 0.3299, 0.9536, 0.8642], ["N", 0.1079, 0.9693, 0.59], ["N", 0.5157, 0.6059, 0.7365], ["N", 0.7959, 0.8381, 0.6267], ["Al", 0.4788, 0.2353, 0.7609], ["N", 0.7795, 0.772, 0.9354], ["N", 0.556, 0.3743, 0.8855], ["N", 0.6203, 0.8107, 0.7536], ["Al", 0.0749, 0.8168, 0.5646], ["N", 0.6423, 0.9972, 0.5998], ["Al", 0.0843, 0.2195, 0.6949], ["N", 0.0677, 0.2781, 0.7447], ["Al", 0.8199, 0.2269, 0.8455], ["N", 0.0063, 0.0275, 0.7431], ["Al", 0.0834, 0.7764, 0.8586], ["N", 0.7209, 0.495, 0.9498], ["N", 0.042, 0.4069, 0.8826], ["N", 0.6245, 0.5207, 0.8159], ["N", 0.876, 0.7358, 0.7698], ["N", 0.088, 0.2655, 0.9456], ["N", 0.3793, 0.3567, 0.6118], ["N", 0.757, 0.9905, 0.7797], ["Al", 0.4884, 0.7241, 0.9203], ["Al", 0.2743, 0.8454, 0.7317], ["N", 0.2555, 0.5684, 0.7648], ["Al", 0.5719, 0.7327, 0.7118], ["Al", 0.4147, 0.8207, 0.6575], ["O", 0.301, 0.0976, 0.621], ["Al", 0.5783, 0.6333, 0.6257], ["N", 0.05, 0.4662, 0.554], ["Al", 0.776, 0.8563, 0.7525], ["Al", 0.0124, 0.3088, 0.56], ["Al", 0.3591, 0.7251, 0.5748], ["Al", 0.0517, 0.2196, 0.4809], ["Al", 0.2513, 0.4996, 0.8116], ["Al", 0.0293, 0.5488, 0.8494], ["N", 0.198, 0.0115, 0.9427], ["Al", 0.0773, 0.2833, 0.8467], ["N", 0.173, 0.5441, 0.6358], ["N", 0.5695, 0.7516, 0.6595], ["N", 0.489, 0.96, 0.673], ["N", 0.728, 0.0059, 0.9521], ["N", 0.2527, 0.9987, 0.7035], ["N", 0.235, 0.511, 0.4924], ["Al", 0.6351, 0.0951, 0.4993], ["N", 0.7805, 0.7944, 0.5485], ["Al", 0.3564, 0.338, 0.8486], ["Al", 0.3656, 0.061, 0.6667], ["N", 0.5917, 0.3511, 0.7489], ["Al", 0.5635, 0.1657, 0.8371], ["Al", 0.2022, 0.2439, 0.7763], ["N", 0.0916, 0.2604, 0.6041], ["Al", 0.722, 0.1213, 0.9071], ["Al", 0.6012, 0.7699, 0.8606], ["N", 0.5781, 0.4296, 0.5454], ["N", 0.6937, 0.232, 0.8134], ["Al", 0.6471, 0.8667, 0.9402], ["Al", 0.9102, 0.8472, 0.6608], ["N", 0.9911, 0.0864, 0.4572], ["N", 0.46, 0.2028, 0.675], ["Al", 0.689, 0.5351, 0.5561], ["Al", 0.3323, 0.496, 0.6401], ["Al", 0.0869, 0.9498, 0.7817], ["Al", 0.7881, 0.936, 0.5826], ["N", 0.9921, 0.6402, 0.4981], ["N", 0.0387, 0.6223, 0.7119], ["Al", 0.9448, 0.5025, 0.6975], ["Al", 0.7392, 0.3404, 0.7227], ["N", 0.5638, 0.103, 0.7473], ["Al", 0.5476, 0.3052, 0.6456], ["N", 0.0674, 0.9226, 0.8352], ["Al", 0.2928, 0.864, 0.9123], ["N", 0.7183, 0.5777, 0.6063], ["N", 0.038, 0.8979, 0.5173], ["N", 0.437, 0.5894, 0.6039], ["Al", 0.454, 0.4491, 0.5774], ["Al", 0.5659, 0.4149, 0.4892], ["N", 0.033, 0.1652, 0.5312], ["Al", 0.7117, 0.1371, 0.7681], ["N", 0.596, 0.6377, 0.8923], ["N", 0.7163, 0.0588, 0.6721], ["Al", 0.6743, 0.2896, 0.5601], ["Al", 0.3056, 0.0597, 0.7518], ["Al", 0.9769, 0.3838, 0.7739], ["Al", 0.2931, 0.3783, 0.4741], ["N", 0.6827, 0.7661, 0.4763], ["Al", 0.5308, 0.7075, 0.4829], ["Al", 0.8206, 0.7148, 0.5947], ["N", 0.6992, 0.3314, 0.4746], ["Al", 0.7657, 0.4186, 0.6371], ["N", 0.9484, 0.2622, 0.8123], ["Al", 0.6713, 0.3663, 0.9223], ["N", 0.652, 0.4124, 0.6765], ["Al", 0.5438, 0.5131, 0.8635], ["N", 0.9428, 0.9247, 0.908], ["Al", 0.6052, 0.3658, 0.8029], ["Al", 0.8536, 0.5746, 0.77], ["Al", 0.859, 0.0559, 0.703], ["N", 0.8005, 0.5451, 0.5212], ["N", 0.3891, 0.4605, 0.6909], ["Al", 0.5703, 0.0877, 0.694], ["N", 0.8199, 0.1965, 0.7335], ["N", 0.3659, 0.8697, 0.9691], ["N", 0.9881, 0.8749, 0.9823], ["N", 0.6024, 0.1083, 0.4476], ["N", 0.0068, 0.0979, 0.6692], ["Al", 0.8599, 0.9022, 0.9531], ["N", 0.9776, 0.3778, 0.4749], ["N", 0.0617, 0.8288, 0.6749], ["N", 0.5729, 0.7363, 0.9658], ["Al", 0.0924, 0.9816, 0.6954], ["Al", 0.475, 0.2623, 0.9124], ["N", 0.2038, 0.699, 0.5586], ["Al", 0.9215, 0.9688, 0.4859], ["N", 0.6833, 0.2825, 0.6147], ["N", 0.3586, 0.8447, 0.6093], ["Al", 0.3569, 0.6551, 0.8507], ["Al", 0.2083, 0.6453, 0.908], ["Al", 0.8288, 0.7159, 0.8216], ["N", 0.4766, 0.7403, 0.8243], ["N", 0.3837, 0.9212, 0.7667], ["N", 0.2925, 0.9881, 0.5372], ["Al", 0.0482, 0.778, 0.48], ["N", 0.3055, 0.2768, 0.9022], ["N", 0.8127, 0.0713, 0.8623], ["N", 0.5871, 0.1773, 0.5411], ["Al", 0.7327, 0.1232, 0.6222], ["N", 0.9087, 0.3717, 0.9745], ["Al", 0.9399, 0.3351, 0.9213], ["Al", 0.081, 0.3931, 0.638], ["N", 0.4142, 0.7354, 0.5205], ["N", 0.441, 0.3641, 0.4583], ["Al", 0.2646, 0.6649, 0.5067], ["Al", 0.9425, 0.5797, 0.545], ["Al", 0.3543, 0.5914, 0.7246], ["Al", 0.9859, 0.7846, 0.7282], ["N", 0.1292, 0.8069, 0.7572], ["N", 0.1447, 0.7912, 0.9098], ["N", 0.8964, 0.8277, 0.46], ["Al", 0.5447, 0.0423, 0.5623], ["N", 0.748, 0.8227, 0.8494], ["N", 0.572, 0.2747, 0.9549], ["Al", 0.1947, 0.031, 0.8428], ["N", 0.3498, 0.7096, 0.9011], ["N", 0.1943, 0.526, 0.9427]]}, "structure_after_r2scan": {"lattice_angstrom": [[11.592, 0.0, 0.0], [0.0, 11.592, 0.0], [0.0, 0.0, 34.495]], "sites_fractional": [["Ge", 0.0493, 0.054, 0.4107], ["Ge", 0.1951, 0.2115, 0.415], ["Ge", 0.9321, 0.3882, 0.4229], ["Ge", 0.2723, 0.8079, 0.4309], ["Ge", 0.4933, 0.9908, 0.4255], ["Ge", 0.6639, 0.2292, 0.433], ["Ge", 0.4743, 0.4774, 0.4298], ["Ge", 0.7586, 0.775, 0.4315], ["Ge", 0.1137, 0.3803, 0.378], ["Sn", 0.3734, 0.125, 0.3785], ["Ge", 0.1288, 0.8807, 0.378], ["Sn", 0.3632, 0.6336, 0.3851], ["Ge", 0.6097, 0.3754, 0.3792], ["Sn", 0.8484, 0.1587, 0.3849], ["Ge", 0.6279, 0.8792, 0.3798], ["Sn", 0.8745, 0.6065, 0.3892], ["Ge", 0.0011, 0.2534, 0.3356], ["Ge", 0.2475, 0.9962, 0.3342], ["Ge", 0.9984, 0.7452, 0.3403], ["Ge", 0.2452, 0.4987, 0.3376], ["Ge", 0.5014, 0.2533, 0.3351], ["Ge", 0.7493, 0.0036, 0.3378], ["Ge", 0.5043, 0.7504, 0.3387], ["Ge", 0.7455, 0.4954, 0.3384], ["Ge", 0.125, 0.125, 0.2954], ["Ge", 0.375, 0.375, 0.2954], ["Ge", 0.125, 0.625, 0.2954], ["Ge", 0.375, 0.875, 0.2954], ["Ge", 0.625, 0.125, 0.2954], ["Ge", 0.875, 0.375, 0.2954], ["Ge", 0.625, 0.625, 0.2954], ["Ge", 0.875, 0.875, 0.2954], ["Ge", 0.0041, 0.9959, 0.2548], ["Ge", 0.2459, 0.2541, 0.2548], ["Ge", 0.0041, 0.4959, 0.2548], ["Ge", 0.2459, 0.7541, 0.2548], ["Ge", 0.5041, 0.9959, 0.2548], ["Ge", 0.7459, 0.2541, 0.2548], ["Ge", 0.5041, 0.4959, 0.2548], ["Ge", 0.7459, 0.7541, 0.2548], ["Ge", 0.125, 0.375, 0.2114], ["Sn", 0.375, 0.125, 0.2114], ["Ge", 0.125, 0.875, 0.2114], ["Sn", 0.375, 0.625, 0.2114], ["Ge", 0.625, 0.375, 0.2114], ["Sn", 0.875, 0.125, 0.2114], ["Ge", 0.625, 0.875, 0.2114], ["Sn", 0.875, 0.625, 0.2114], ["Ge", 0.0041, 0.2541, 0.168], ["Ge", 0.2459, 0.9959, 0.168], ["Ge", 0.0041, 0.7541, 0.168], ["Ge", 0.2459, 0.4959, 0.168], ["Ge", 0.5041, 0.2541, 0.168], ["Ge", 0.7459, 0.9959, 0.168], ["Ge", 0.5041, 0.7541, 0.168], ["Ge", 0.7459, 0.4959, 0.168], ["Ge", 0.125, 0.125, 0.1274], ["Ge", 0.375, 0.375, 0.1274], ["Ge", 0.125, 0.625, 0.1274], ["Ge", 0.375, 0.875, 0.1274], ["Ge", 0.625, 0.125, 0.1274], ["Ge", 0.875, 0.375, 0.1274], ["Ge", 0.625, 0.625, 0.1274], ["Ge", 0.875, 0.875, 0.1274], ["Ge", 0.0114, 0.991, 0.0863], ["Ge", 0.2464, 0.2584, 0.0842], ["Ge", 0.9975, 0.5001, 0.0871], ["Ge", 0.2608, 0.7414, 0.0891], ["Ge", 0.4893, 0.0078, 0.0874], ["Ge", 0.7657, 0.2411, 0.0874], ["Ge", 0.5114, 0.49, 0.0843], ["Ge", 0.7377, 0.7582, 0.085], ["Ge", 0.1297, 0.3945, 0.0434], ["Sn", 0.3701, 0.1312, 0.0356], ["Ge", 0.1531, 0.8752, 0.049], ["Sn", 0.3633, 0.6042, 0.039], ["Ge", 0.6528, 0.3677, 0.0464], ["Sn", 0.895, 0.1167, 0.0369], ["Ge", 0.6054, 0.8867, 0.0453], ["Sn", 0.8646, 0.622, 0.0409], ["Ge", 0.0203, 0.2738, 0.9965], ["Ge", 0.2644, 0.9689, 0.9913], ["Ge", 0.028, 0.75, 0.0137], ["Ge", 0.1694, 0.5588, 0.9945], ["Ge", 0.5597, 0.2229, 0.0057], ["Ge", 0.6962, 0.0459, 0.005], ["Ge", 0.4629, 0.7786, 0.003], ["Ge", 0.79, 0.4509, 0.9954], ["N", 0.19, 0.7447, 0.4687], ["N", 0.9683, 0.6669, 0.5865], ["N", 0.1905, 0.0643, 0.793], ["N", 0.4556, 0.2513, 0.817], ["Al", 0.5327, 0.4435, 0.7159], ["Al", 0.553, 0.9369, 0.7713], ["Al", 0.8496, 0.7787, 0.8914], ["Al", 0.1044, 0.614, 0.7645], ["Al", 0.4788, 0.9773, 0.8798], ["Al", 0.3901, 0.8915, 0.5101], ["Al", 0.4019, 0.872, 0.8203], ["N", 0.2006, 0.325, 0.8209], ["N", 0.1882, 0.2775, 0.6706], ["N", 0.5432, 0.9745, 0.8276], ["Al", 0.8604, 0.1173, 0.5447], ["Al", 0.262, 0.948, 0.5926], ["N", 0.0911, 0.1191, 0.8732], ["N", 0.8479, 0.8608, 0.7104], ["Al", 0.8177, 0.6855, 0.5019], ["N", 0.8491, 0.4286, 0.7416], ["Al", 0.0104, 0.0752, 0.6159], ["N", 0.7111, 0.5801, 0.8043], ["Al", 0.6778, 0.6265, 0.94], ["N", 0.9187, 0.4091, 0.6554], ["N", 0.8275, 0.2791, 0.5482], ["N", 0.32, 0.2063, 0.7446], ["N", 0.5375, 0.8512, 0.9024], ["N", 0.1888, 0.2447, 0.4664], ["N", 0.395, 0.8925, 0.4532], ["Al", 0.6319, 0.8924, 0.6498], ["N", 0.5445, 0.9376, 0.5191], ["Al", 0.9633, 0.007, 0.869], ["N", 0.376, 0.4828, 0.8464], ["Al", 0.9494, 0.1523, 0.7657], ["N", 0.7939, 0.2569, 0.9027], ["N", 0.7786, 0.0097, 0.5117], ["N", 0.9977, 0.514, 0.7972], ["Al", 0.0693, 0.4809, 0.4995], ["Al", 0.7195, 0.9527, 0.8324], ["Al", 0.1196, 0.0047, 0.5381], ["Al", 0.5624, 0.6465, 0.7866], ["N", 0.1724, 0.6134, 0.8524], ["Al", 0.6864, 0.8673, 0.5157], ["Al", 0.1699, 0.3705, 0.9208], ["Al", 0.3295, 0.2859, 0.6974], ["Al", 0.0654, 0.891, 0.9389], ["Al", 0.8191, 0.3702, 0.5028], ["Al", 0.1747, 0.1426, 0.9193], ["N", 0.2989, 0.7094, 0.696], ["N", 0.9353, 0.6717, 0.8621], ["N", 0.5499, 0.1143, 0.8919], ["N", 0.5486, 0.5395, 0.4711], ["Al", 0.1092, 0.5729, 0.5884], ["Al", 0.2353, 0.2266, 0.6196], ["N", 0.8573, 0.0555, 0.5951], ["Al", 0.1377, 0.667, 0.6765], ["N", 0.322, 0.9373, 0.8657], ["N", 0.0973, 0.9505, 0.5914], ["N", 0.5049, 0.5859, 0.7388], ["N", 0.7854, 0.8155, 0.6296], ["Al", 0.4687, 0.2171, 0.7629], ["N", 0.771, 0.7585, 0.9373], ["N", 0.5508, 0.3606, 0.8886], ["N", 0.6095, 0.7895, 0.7554], ["Al", 0.0644, 0.799, 0.5662], ["N", 0.6327, 0.9747, 0.6024], ["Al", 0.075, 0.1985, 0.6971], ["N", 0.0596, 0.2614, 0.7464], ["Al", 0.8119, 0.2101, 0.8467], ["N", 0.9949, 0.0114, 0.7454], ["Al", 0.0748, 0.7614, 0.8609], ["N", 0.714, 0.4811, 0.9514], ["N", 0.0358, 0.3917, 0.8839], ["N", 0.6164, 0.5013, 0.8181], ["N", 0.8655, 0.7161, 0.772], ["N", 0.0823, 0.2514, 0.9467], ["N", 0.3424, 0.3437, 0.6076], ["N", 0.7399, 0.9691, 0.7808], ["Al", 0.4796, 0.7087, 0.9223], ["Al", 0.2651, 0.8262, 0.7341], ["N", 0.2472, 0.5505, 0.7668], ["Al", 0.5565, 0.7144, 0.7139], ["Al", 0.4022, 0.8009, 0.6593], ["O", 0.2892, 0.0786, 0.6231], ["Al", 0.5673, 0.6129, 0.6277], ["N", 0.0409, 0.4476, 0.555], ["Al", 0.7651, 0.8342, 0.7545], ["Al", 1.0, 0.2902, 0.5623], ["Al", 0.3486, 0.7066, 0.5764], ["Al", 0.0424, 0.2038, 0.4829], ["Al", 0.2427, 0.4835, 0.8139], ["Al", 0.0224, 0.5338, 0.8517], ["N", 0.1926, 0.9965, 0.9431], ["Al", 0.0695, 0.267, 0.8485], ["N", 0.1609, 0.5284, 0.6381], ["N", 0.5583, 0.7317, 0.6615], ["N", 0.4777, 0.9393, 0.6754], ["N", 0.7197, 0.9932, 0.953], ["N", 0.2424, 0.9804, 0.7056], ["N", 0.2255, 0.4977, 0.4931], ["Al", 0.6259, 0.0785, 0.5016], ["N", 0.7697, 0.7772, 0.5505], ["Al", 0.345, 0.3199, 0.85], ["Al", 0.3551, 0.0416, 0.6686], ["N", 0.5809, 0.3325, 0.7511], ["Al", 0.5548, 0.1447, 0.8383], ["Al", 0.1942, 0.226, 0.7778], ["N", 0.0747, 0.2397, 0.6063], ["Al", 0.7156, 0.1041, 0.9082], ["Al", 0.5929, 0.753, 0.8629], ["N", 0.5688, 0.4052, 0.5485], ["N", 0.6844, 0.2135, 0.815], ["Al", 0.638, 0.8521, 0.9427], ["Al", 0.9006, 0.8283, 0.6631], ["N", 0.9881, 0.0688, 0.4583], ["N", 0.4538, 0.1838, 0.676], ["Al", 0.6802, 0.5103, 0.5593], ["Al", 0.3185, 0.4751, 0.6404], ["Al", 0.0782, 0.9335, 0.7834], ["Al", 0.7774, 0.9126, 0.586], ["N", 0.9798, 0.6231, 0.4993], ["N", 0.0309, 0.6037, 0.7146], ["Al", 0.9386, 0.4828, 0.7011], ["Al", 0.7325, 0.3228, 0.7269], ["N", 0.553, 0.0847, 0.7495], ["Al", 0.5619, 0.2782, 0.6538], ["N", 0.0597, 0.9067, 0.8368], ["Al", 0.284, 0.8507, 0.9144], ["N", 0.7094, 0.5562, 0.6091], ["N", 0.0286, 0.8806, 0.5188], ["N", 0.4283, 0.5696, 0.6045], ["Al", 0.4389, 0.4261, 0.5786], ["Al", 0.5566, 0.3902, 0.4925], ["N", 0.0219, 0.1471, 0.5325], ["Al", 0.7019, 0.1184, 0.77], ["N", 0.587, 0.6215, 0.8943], ["N", 0.7063, 0.0367, 0.6749], ["Al", 0.666, 0.2681, 0.5642], ["Al", 0.2982, 0.0404, 0.7537], ["Al", 0.9718, 0.3669, 0.7766], ["Al", 0.2853, 0.3657, 0.4754], ["N", 0.6732, 0.7492, 0.4776], ["Al", 0.5286, 0.6819, 0.4889], ["Al", 0.8112, 0.6941, 0.5969], ["N", 0.6917, 0.3131, 0.4764], ["Al", 0.7618, 0.4007, 0.6405], ["N", 0.9408, 0.2453, 0.8141], ["Al", 0.6694, 0.3512, 0.9242], ["N", 0.6501, 0.3924, 0.6808], ["Al", 0.5336, 0.4977, 0.8656], ["N", 0.9341, 0.9095, 0.909], ["Al", 0.5943, 0.3465, 0.805], ["Al", 0.8463, 0.5557, 0.7734], ["Al", 0.8507, 0.0349, 0.7066], ["N", 0.79, 0.5269, 0.5238], ["N", 0.3815, 0.4416, 0.6911], ["Al", 0.5599, 0.0644, 0.6966], ["N", 0.8102, 0.1781, 0.736], ["N", 0.3615, 0.8604, 0.9704], ["N", 0.9793, 0.8674, 0.9835], ["N", 0.5884, 0.0969, 0.45], ["N", 0.996, 0.0767, 0.6714], ["Al", 0.8516, 0.8892, 0.9542], ["N", 0.9676, 0.3616, 0.4765], ["N", 0.0517, 0.8088, 0.6766], ["N", 0.5644, 0.7202, 0.9674], ["Al", 0.0822, 0.961, 0.6977], ["Al", 0.4694, 0.2442, 0.9135], ["N", 0.1937, 0.6811, 0.5596], ["Al", 0.9143, 0.9531, 0.4872], ["N", 0.6821, 0.2606, 0.6184], ["N", 0.3491, 0.8263, 0.6107], ["Al", 0.348, 0.6386, 0.8533], ["Al", 0.1996, 0.6325, 0.9103], ["Al", 0.8199, 0.698, 0.8239], ["N", 0.4682, 0.7224, 0.8265], ["N", 0.3752, 0.9018, 0.7686], ["N", 0.282, 0.9721, 0.5393], ["Al", 0.0372, 0.7612, 0.4815], ["N", 0.2997, 0.2612, 0.9033], ["N", 0.8051, 0.0547, 0.863], ["N", 0.5794, 0.1573, 0.5442], ["Al", 0.7255, 0.0991, 0.625], ["N", 0.9056, 0.3626, 0.9755], ["Al", 0.9348, 0.3209, 0.9229], ["Al", 0.0724, 0.3744, 0.6406], ["N", 0.4045, 0.7202, 0.5211], ["N", 0.4323, 0.3472, 0.4589], ["Al", 0.2542, 0.6511, 0.5077], ["Al", 0.9333, 0.5618, 0.5467], ["Al", 0.3441, 0.5717, 0.726], ["Al", 0.9753, 0.764, 0.7304], ["N", 0.119, 0.7895, 0.7591], ["N", 0.1359, 0.7775, 0.9117], ["N", 0.887, 0.8126, 0.4612], ["Al", 0.5369, 0.0214, 0.5647], ["N", 0.7395, 0.8053, 0.8511], ["N", 0.5677, 0.2593, 0.9558], ["Al", 0.187, 0.0143, 0.8443], ["N", 0.3413, 0.6954, 0.9032], ["N", 0.186, 0.5117, 0.9444]]}, "definitions": "The barrier for holes is the channel's valence edge less the insulator's, and that for electrons is the insulator's conduction edge less the channel's. By our own rule, the glass's valence edge passes over one filled level for every 20 anions, which in oxides usually puts it 0.2 to 0.7 eV under the highest, and with nitrogen can put it further. Its conduction edge passes over up to as many empty levels that are spread over fewer than ten atoms.", "notes_on_the_results": {"caveats": ["The channel has next to no gap in this calculation, and any that the real one has would lower the barrier for electrons."], "why_null": "Most of this design's stacks have no gap, so charge can cross their interfaces and pin the line-up. The mean barriers are left null, as are those of each stack with no gap."}, "run_times": ["r²SCAN and HSE06 on the channel's crystal in our DFT code (8 atoms): 55 s on 16 vCPUs (Intel Xeon).", "melt, quench and vibrations of the glass with PET-MAD, 6 runs (142 atoms): 3,089 to 3,964 s each on 4 vCPUs (AMD EPYC).", "r²SCAN relaxation of the glass in our DFT code, 6 runs (142 atoms): 77 to 174 s each on 16 vCPUs (AMD EPYC, Intel Xeon).", "levels of the glass in our DFT code, once with HSE06 and twice with dielectric-dependent PBE0, 6 runs (142 atoms): 147 to 551 s each on 16 vCPUs (AMD EPYC, Intel Xeon).", "melt and quench of the insulator on the channel with PET-MAD, 10 runs (289 atoms): 606 to 1,936 s each on 16 vCPUs (AMD EPYC, Intel Xeon).", "r²SCAN relaxation of the stack in our DFT code, 10 runs (289 atoms): 290 to 806 s each on 16 vCPUs (AMD EPYC, Intel Xeon)."]}